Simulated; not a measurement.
{"formula": "Sr2MnGaO5", "space_group": "Fmmm", "property": "band gap", "method": {"name": "HSE06, without phonons or spin–orbit coupling", "program": "dft", "known_error": "In our tests on 44 magnetic insulators of 3d metals, HSE06 missed the measured gap, mostly an edge of absorption, by 0.7 eV on average, and was usually too wide."}, "notes": ["Excitations within a partly filled d shell can absorb light far below this gap.", "Coordinates of k are in the reciprocal axes of the conventional cell.", "The remaining notes are on the crystal's structure and ground state.", "The crystal lies 21 meV per atom above another structure of this formula, a measured one (COD 1525541) in space group Ima2.", "r²SCAN+U can choose the wrong magnetic order, or give one to a crystal that really has none."], "values": {"band_gap_eV": 2.95, "gap_type": "indirect", "valence_top_at": "zone-boundary point k = (0.5, 0.5, 0.5)", "conduction_bottom_at": "Γ", "least_direct_gap_eV": 3.02, "least_direct_gap_at": "Γ", "sizes_of_the_largest_moments_within_atomic_spheres_μB": {"Mn": 3.24}}, "measured": ["Measured on Sr2MnGaO5 (Ima2): ordered moment 3.16 μB (for Mn, neutron powder diffraction)."], "structure": {"cell": {"a": 7.605, "b": 7.694, "c": 16.49}, "sites": [["Sr", "16m", 0, 0.2384, 0.1385], ["Mn", "8d", 0.25, 0, 0.25], ["Ga", "8g", 0.3174, 0, 0], ["O", "8f", 0.25, 0.25, 0.25], ["O", "8h", 0, 0.3276, 0], ["O", "8i", 0, 0, 0.2547], ["O", "16n", 0.2301, 0, 0.1037]], "relaxed_in": "r²SCAN+U (U = 1.7 eV on Mn)", "starting_structure": "a calculated one from the Materials Project"}, "ground_state": {"method": "r²SCAN+U", "program": "dft", "energy_above_hull_meV_per_atom": 21, "band_gap_eV": 1.57, "magnetic_order": "antiferromagnetic"}, "notes_on_the_results": {"notes": ["The remaining notes are on the crystal's structure and ground state.", "The crystal's relaxation began in space group C2/m with 18 atoms in the primitive cell, and ended within 0.03 Å of the higher symmetry of space group Fmmm."]}, "run_times": {"this_property": ["HSE06 single point with band energies (18 atoms, 32 k-points, bands at 2 k-points, spin-polarised): 33 s on 16 vCPUs (AMD EPYC)."]}}